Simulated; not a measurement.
{"molecule": "TaOI2", "what": "How diiodooxotantalum ionises, takes up an electron and breaks into ions, in the gas", "formula": "I2OTa", "about": "Each species is calculated as one molecule in vacuum, in its lowest form found. Molecules are chosen to fill series, and some have never been made.", "series": ["The ions of MOI2, in the gas", "The ions of Ta(O)X2, in the gas", "The ions of TaOIₙ, in the gas", "Ions by the loss of O from MOI2, in the gas", "Ions by the loss of O from Ta(O)X2, in the gas", "Ions by the loss of O from TaOIₙ, in the gas", "Ions by the loss of I from MOI2, in the gas", "Ions by the loss of X from Ta(O)X2, in the gas"], "method": {"program": "PySCF 2.15.1, with density fitting. Our own code converges most of its orbitals, by direct minimisation, moves the atoms, and does some of its sums in a faster order.", "structures": "Relaxed in ωB97X-D3(BJ) and def2-TZVP (def2-SVP on C and H past 12 atoms), with core potentials beyond Kr, and with diffuse s and p functions for an anion. Differences of its forces gave the harmonic vibrations. Hirshfeld's charges and spins rest on spherical, spin-restricted Hartree–Fock atoms in their ground configurations, with fractional fillings.", "search": "A neutral's shapes, conformers and spins were searched with the learned potential OrbMol-v2, and then with DFT. Each ion was relaxed in its likely spins, first in def2-SVP, from the neutral's structure, from forms that the potential proposed and, with up to 8 atoms, from stretched and bent ones. It's the lowest form that any start reached, even if its bonds changed. Other isomers weren't searched for, and may lie lower.", "energies": "Differences of single points on those structures, with all electrons and scalar relativity (X2C), in x2c-TZVPPall with diffuse s, p and d functions (on H, x2c-TZVPall with a diffuse s). Each electronic state is the lowest found in ωB97X-D3(BJ), and the other methods start from it. Open shells are unrestricted, and so is a singlet where that was found to lower it. The main method is ωB97M-V, whose VV10 term is added after convergence, and B2GP-PLYP is a double hybrid. Each species has the spin that is lowest in ωB97M-V, unless all three other functionals put another lower. PBE0, and r²SCAN more so, tend to spread a hole or an extra electron too widely, which makes such ions too stable. An anion counts only if it holds its electron, in ωB97M-V and at its own structure, since the energy of one that doesn't depends on the basis.", "CCSD(T)": "On BHandHLYP's determinant of the same state, in x2c-QZVPPall with diffuse s to f functions (on H, x2c-TZVPPall with diffuse s and p). The empty orbitals are cut to the natural ones with fillings over about 10⁻⁴, and MP2 adds the rest. The valence is correlated, with the outer core of groups 1 to 12 and the filled d shell of groups 13 and 14. It isn't extrapolated to a complete basis.", "shared_terms": "Every method's value includes the same spin–orbit shift, from two-component X2C with Boettger's screening, in a split-valence basis, with 30% exact and 70% non-collinear Slater exchange, whose spin part is scaled where a transition metal's spin would otherwise change. In tests that scaling itself lowered a state by up to 0.14 eV (2% of an ionisation energy), and which states had it isn't recorded. The shift can also miss much of a degenerate level's lowering, which matters most in small radicals of heavy metals. Adiabatic values and thresholds are for 0 K, with the same unscaled zero-point energies. Vertical ones have none. An affinity is positive where the anion lies below the neutral.", "neutrals_whose_search_was_refined_in_PBE0-D3(BJ)_in_dft": ["TaOI2", "TaI2"]}, "checks_against_measurements": ["On 24 measured vertical ionisation energies of transition metals' compounds (d⁰ and d¹⁰ halides and oxides, metallocenes and two carbonyls), ωB97M-V is off by a mean of 0.22 eV (2.3%), which passes the limit of 5% that was set beforehand, as do its trends. It had no case like this one, so this counts as unchecked.", "On 23 measured adiabatic ionisation energies of transition metals' compounds (small oxides, carbonyls, Cp compounds and three monofluorides), ωB97M-V is off by a mean of 0.22 eV (2.9%), which passes the limit of 5% that was set beforehand, as do its trends. It had no case like this one, so this counts as unchecked.", "On 36 measured adiabatic electron affinities of transition metals' compounds (mostly oxides and carbonyls, with only two halides), ωB97M-V is off by a mean of 0.20 eV (9.8%), which passes the limit of 12% that was set beforehand, as do its trends. It had no case like this one, so this counts as unchecked.", "On 14 measured vertical detachment energies (two thirds of them of metal halides' closed-shell anions), ωB97M-V is off by a mean of 0.13 eV (2.7%), but that is too few to judge. It gave no value for 1 more. Its mean signed error is -2.0%, and its largest is 0.22 eV. Its differences between related molecules are 17% off, and 5 of the 5 that are clearly not zero have the right sign. The other methods' mean errors are PBE0-D3(BJ) 11.1% on 14, r²SCAN-D4 15.0% on 14, B2GP-PLYP-D3(BJ) 5.4% on 14, CCSD(T) 1.2% on 14.", "On 16 measured thresholds of dissociative ionisation (of halomethanes, three hydrides and three carbonyls), ωB97M-V is off by a mean of 0.25 eV (2.1%), which passes the limit of 3% that was set beforehand, as do its trends. It had no case like this one, so this counts as unchecked.", "Vertical affinities and the other thresholds have no check of their own."], "check_of_the_search": "120 of these molecules, of up to 25 atoms, were drawn at random and calculated again from other starts, with twice the search. Of 63 main-group ones, 59 kept their ionisation energies and adiabatic affinity within 0.05 eV (about 0.5% of an ionisation energy), and in 1 a value changed by over 0.2 eV or only one search found the ion. Of 57 with a transition metal, 54 kept their ionisation energies and adiabatic affinity within 0.05 eV (about 0.5% of an ionisation energy), and in none a value changed by over 0.2 eV or only one search found the ion.", "check_in_a_second_code": "Psi4 1.11 repeated ωB97M-V's single points for 56 small molecules drawn at random, from its own first guess and with no search for the electronic state. Of 99 adiabatic ionisation energies and affinities, 88 agree within 0.02 eV (about 0.2% of an ionisation energy, or 1% of an affinity), and 9 differ by over 0.1 eV. In 8 of those Psi4's total energies are the higher, as they would be if it stopped in a higher state. The median difference is 0.3 meV. ", "doubts": ["ωB97X-D3(BJ)'s bonds from iodine to heavy atoms are often 1 to 2% shorter than PBE0-D3(BJ)'s, and probably too short and stiff. We estimate that this lowers every method's vertical affinity and detachment energy by about 0.05 eV for each iodine, and by up to 0.3 eV (10 to 17%) in SnI4.", "Some of these results are doubtful; see the notes after them."], "ionisation": {"vertical_ionisation_energy": {"eV": {"ωB97M-V": 8.64, "PBE0-D3(BJ)": 8.53, "r²SCAN-D4": 8.52, "B2GP-PLYP-D3(BJ)": 8.36, "CCSD(T)": 8.45}, "agreement": "They agree on its sign, and span 0.28 eV (3% of ωB97M-V's).", "of_which_eV": {"spin–orbit": -0.02}}, "adiabatic_ionisation_energy": {"eV": {"ωB97M-V": 8.32, "PBE0-D3(BJ)": 8.15, "r²SCAN-D4": 8.15, "B2GP-PLYP-D3(BJ)": 8.0, "CCSD(T)": 8.16}, "agreement": "They agree on its sign, and span 0.32 eV (4% of ωB97M-V's).", "of_which_eV": {"zero-point": 0.02, "spin–orbit": -0.03}}, "the_ion's_relaxation_from_the_neutral's_structure_in_ωB97M-V_eV": -0.33, "the_orbital_that_is_emptied_in_ωB97M-V": {"percent_on": {"Ta 5d": 72, "Ta 6s": 22}, "rms_radius_Å": 1.4, "without_that_electron_it_is_a": "singlet"}}, "attachment": {"vertical_electron_affinity": {"eV": {"ωB97M-V": 2.0, "PBE0-D3(BJ)": 1.86, "r²SCAN-D4": 1.85, "B2GP-PLYP-D3(BJ)": 1.79, "CCSD(T)": 1.9}, "agreement": "They agree on its sign, and span 0.21 eV (10% of ωB97M-V's).", "of_which_eV": {"spin–orbit": 0.07}}, "adiabatic_electron_affinity": {"eV": {"ωB97M-V": 2.06, "PBE0-D3(BJ)": 2.03, "r²SCAN-D4": 1.95, "B2GP-PLYP-D3(BJ)": 1.86, "CCSD(T)": 1.96}, "agreement": "They agree on its sign, and span 0.20 eV (10% of ωB97M-V's).", "of_which_eV": {"zero-point": 0.01, "spin–orbit": -0.01}}, "anion's_vertical_detachment_energy": {"eV": {"ωB97M-V": 2.19, "PBE0-D3(BJ)": 2.15, "r²SCAN-D4": 2.06, "B2GP-PLYP-D3(BJ)": 1.95, "CCSD(T)": 2.02}, "agreement": "They agree on its sign, and span 0.24 eV (11% of ωB97M-V's).", "of_which_eV": {"spin–orbit": -0.01}}, "the_ion's_relaxation_from_the_neutral's_structure_in_ωB97M-V_eV": -0.14, "the_extra_electron's_orbital_in_the_relaxed_anion_in_ωB97M-V": {"percent_on": {"Ta 5d": 80, "I 5p": 16, "beyond the free atoms' filled and partly filled shells": 4}, "rms_radius_Å": 1.8, "without_that_electron_it_is_a": "doublet"}}, "breaking": {"a_threshold_is": "The least energy that an electron has to bring, for two parts at rest in their lowest forms. An ion can appear later than that, since no barrier or rate of breaking is calculated, and attachment happens only at the molecule's resonances, which aren't calculated either. A negative threshold means that the step gives out energy. To break a bond into neutrals or an ion pair, an electron usually has to excite the molecule first, which can take several eV more than the energy given. Only the breaks that are listed were calculated, and another, such as one within a ligand or the loss of H2 or HX, may need less.", "breaks": [{"parts": [{"species": "TaI2", "name": "tantalum diiodide", "spins": {"TaI2": "quartet", "TaI2⁺": "triplet", "TaI2⁻": "triplet"}, "in_ωB97M-V_eV": {"adiabatic ionisation energy": 7.39, "adiabatic electron affinity": 2.05}}, {"species": "O", "name": "oxygen atom", "spins": {"O": "triplet", "O⁺": "quartet", "O⁻": "doublet"}, "in_ωB97M-V_eV": {"adiabatic ionisation energy": 13.79, "adiabatic electron affinity": 1.47}}], "thresholds": [{"bond dissociation energy at 0 K": "TaOI2 → TaI2 + O", "eV": {"ωB97M-V": 8.1, "PBE0-D3(BJ)": 7.95, "r²SCAN-D4": 8.29, "B2GP-PLYP-D3(BJ)": 8.34, "CCSD(T)": 8.2}, "agreement": "They agree on its sign, and span 0.39 eV (5% of ωB97M-V's).", "of_which_eV": {"zero-point": -0.08, "spin–orbit": 0.04}}, {"dissociative ionisation": "e⁻ + TaOI2 → TaI2⁺ + O + 2 e⁻", "eV": {"ωB97M-V": 15.49, "PBE0-D3(BJ)": 15.29, "r²SCAN-D4": 15.56, "B2GP-PLYP-D3(BJ)": 15.54, "CCSD(T)": 15.57}, "agreement": "They agree on its sign, and span 0.28 eV (2% of ωB97M-V's).", "of_which_eV": {"zero-point": -0.08, "spin–orbit": -0.11}, "dissociation_energy_of_TaOI2⁺_into_these_in_ωB97M-V_eV": 7.17}, {"dissociative ionisation": "e⁻ + TaOI2 → TaI2 + O⁺ + 2 e⁻", "eV": {"ωB97M-V": 21.88, "PBE0-D3(BJ)": 21.78, "r²SCAN-D4": 21.98, "B2GP-PLYP-D3(BJ)": 21.98, "CCSD(T)": 21.71}, "agreement": "They agree on its sign, and span 0.27 eV (1% of ωB97M-V's).", "of_which_eV": {"zero-point": -0.08, "spin–orbit": 0.04}, "dissociation_energy_of_TaOI2⁺_into_these_in_ωB97M-V_eV": 13.56}, {"dissociative attachment": "e⁻ + TaOI2 → TaI2⁻ + O", "eV": {"ωB97M-V": 6.05, "PBE0-D3(BJ)": 6.3, "r²SCAN-D4": 6.75, "B2GP-PLYP-D3(BJ)": 6.5, "CCSD(T)": 6.33}, "agreement": "They agree on its sign, and span 0.70 eV (12% of ωB97M-V's).", "of_which_eV": {"zero-point": -0.08, "spin–orbit": -0.23}, "dissociation_energy_of_TaOI2⁻_into_these_in_ωB97M-V_eV": 8.11}, {"dissociative attachment": "e⁻ + TaOI2 → TaI2 + O⁻", "eV": {"ωB97M-V": 6.63, "PBE0-D3(BJ)": 6.59, "r²SCAN-D4": 6.8, "B2GP-PLYP-D3(BJ)": 6.96, "CCSD(T)": 6.81}, "agreement": "They agree on its sign, and span 0.37 eV (6% of ωB97M-V's).", "of_which_eV": {"zero-point": -0.08, "spin–orbit": 0.04}, "dissociation_energy_of_TaOI2⁻_into_these_in_ωB97M-V_eV": 8.69}, {"ion pair": "e⁻ + TaOI2 → TaI2⁺ + O⁻ + e⁻", "eV": {"ωB97M-V": 14.02, "PBE0-D3(BJ)": 13.92, "r²SCAN-D4": 14.07, "B2GP-PLYP-D3(BJ)": 14.16, "CCSD(T)": 14.18}, "agreement": "They agree on its sign, and span 0.26 eV (2% of ωB97M-V's).", "of_which_eV": {"zero-point": -0.08, "spin–orbit": -0.11}}]}, {"parts": [{"species": "TaOI", "name": "iodooxotantalum", "spins": {"TaOI": "triplet", "TaOI⁺": "doublet", "TaOI⁻": "doublet"}, "in_ωB97M-V_eV": {"adiabatic ionisation energy": 7.74, "adiabatic electron affinity": 2.0}}, {"species": "I", "name": "iodine atom", "spins": {"I": "doublet", "I⁺": "triplet", "I⁻": "singlet"}, "in_ωB97M-V_eV": {"adiabatic ionisation energy": 10.32, "adiabatic electron affinity": 2.92}}], "thresholds": [{"bond dissociation energy at 0 K": "TaOI2 → TaOI + I", "eV": {"ωB97M-V": 3.71, "PBE0-D3(BJ)": 3.77, "r²SCAN-D4": 3.82, "B2GP-PLYP-D3(BJ)": 3.93, "CCSD(T)": 3.79}, "agreement": "They agree on its sign, and span 0.22 eV (6% of ωB97M-V's).", "of_which_eV": {"zero-point": -0.02, "spin–orbit": -0.35}}, {"dissociative ionisation": "e⁻ + TaOI2 → TaOI⁺ + I + 2 e⁻", "eV": {"ωB97M-V": 11.45, "PBE0-D3(BJ)": 11.47, "r²SCAN-D4": 11.5, "B2GP-PLYP-D3(BJ)": 11.48, "CCSD(T)": 11.4}, "agreement": "They agree on its sign, and span 0.10 eV (1% of ωB97M-V's).", "of_which_eV": {"zero-point": -0.01, "spin–orbit": -0.29}, "dissociation_energy_of_TaOI2⁺_into_these_in_ωB97M-V_eV": 3.13}, {"dissociative ionisation": "e⁻ + TaOI2 → TaOI + I⁺ + 2 e⁻", "eV": {"ωB97M-V": 14.03, "PBE0-D3(BJ)": 14.13, "r²SCAN-D4": 14.2, "B2GP-PLYP-D3(BJ)": 14.2, "CCSD(T)": 14.05}, "agreement": "They agree on its sign, and span 0.17 eV (1% of ωB97M-V's).", "of_which_eV": {"zero-point": -0.02, "spin–orbit": -0.56}, "dissociation_energy_of_TaOI2⁺_into_these_in_ωB97M-V_eV": 5.71}, {"dissociative attachment": "e⁻ + TaOI2 → TaOI⁻ + I", "eV": {"ωB97M-V": 1.71, "PBE0-D3(BJ)": 1.99, "r²SCAN-D4": 1.99, "B2GP-PLYP-D3(BJ)": 2.05, "CCSD(T)": 1.74}, "agreement": "They agree on its sign, and span 0.34 eV (20% of ωB97M-V's).", "of_which_eV": {"zero-point": -0.03, "spin–orbit": -0.43}, "dissociation_energy_of_TaOI2⁻_into_these_in_ωB97M-V_eV": 3.77}, {"dissociative attachment": "e⁻ + TaOI2 → TaOI + I⁻", "eV": {"ωB97M-V": 0.78, "PBE0-D3(BJ)": 0.8, "r²SCAN-D4": 0.82, "B2GP-PLYP-D3(BJ)": 1.02, "CCSD(T)": 0.85}, "agreement": "They agree on its sign, and span 0.24 eV (31% of ωB97M-V's).", "of_which_eV": {"zero-point": -0.02, "spin–orbit": -0.04}, "dissociation_energy_of_TaOI2⁻_into_these_in_ωB97M-V_eV": 2.85}, {"ion pair": "e⁻ + TaOI2 → TaOI⁺ + I⁻ + e⁻", "eV": {"ωB97M-V": 8.52, "PBE0-D3(BJ)": 8.5, "r²SCAN-D4": 8.49, "B2GP-PLYP-D3(BJ)": 8.57, "CCSD(T)": 8.46}, "agreement": "They agree on its sign, and span 0.11 eV (1% of ωB97M-V's).", "of_which_eV": {"zero-point": -0.01, "spin–orbit": 0.01}}]}], "notes": ["In ωB97M-V the lowest dissociative ionisation here is e⁻ + TaOI2 → TaOI⁺ + I + 2 e⁻, at 11.45 eV. It's the lowest in the other methods too.", "In ωB97M-V the lowest dissociative attachment here is e⁻ + TaOI2 → TaOI + I⁻, at 0.78 eV. It's the lowest in the other methods too."]}, "structures": [{"species": "TaOI2", "spin": "doublet", "⟨S²⟩_in_ωB97M-V": 0.75, "in_ωB97X-D3(BJ)": {"parts": [{"part": "Ta", "count": 1, "Hirshfeld_charge_e": 0.54, "Hirshfeld_spin": 0.98}, {"part": "O", "count": 1, "distances_Å": {"Ta–O": 1.697}, "Hirshfeld_charge_e": -0.36, "Hirshfeld_spin": -0.01}, {"part": "I", "count": 2, "distances_Å": {"Ta–I": 2.619}, "Hirshfeld_charge_e": -0.09, "Hirshfeld_spin": 0.01}], "angles_degrees": {"I–Ta–I": [131], "I–Ta–O": [114]}, "zero_point_energy_eV": 0.11, "harmonic_wavenumbers_cm⁻¹": "40 52 174 196 277 1042", "atoms_Å": "Ta 0.000 0.000 0.000; O 0.392 -1.650 0.071; I -2.437 0.497 -0.822; I 1.942 1.607 0.714"}}, {"species": "TaOI2⁺", "spin": "singlet", "spins_relaxed": ["singlet", "triplet"], "starts_relaxed": {"by the learned potential": 24, "by DFT": 9}, "in_ωB97X-D3(BJ)": {"parts": [{"part": "Ta", "count": 1, "Hirshfeld_charge_e": 0.91}, {"part": "O", "count": 1, "distances_Å": {"Ta–O": 1.675}, "Hirshfeld_charge_e": -0.26}, {"part": "I", "count": 2, "distances_Å": {"Ta–I": 2.539}, "Hirshfeld_charge_e": 0.17}], "angles_degrees": {"I–Ta–I": [109], "I–Ta–O": [106]}, "zero_point_energy_eV": 0.126, "harmonic_wavenumbers_cm⁻¹": "59 153 204 249 287 1088", "atoms_Å": "Ta 0.000 0.000 0.000; O 0.558 -1.434 -0.662; I -1.949 0.741 -1.448; I 1.895 1.675 -0.228"}}, {"species": "TaOI2⁻", "spin": "triplet", "⟨S²⟩_in_ωB97M-V": 2.01, "spins_relaxed": ["singlet", "triplet"], "electronic_energies_of_other_low_spins_over_this_one_eV": {"singlet": {"ωB97M-V": 0.02, "PBE0-D3(BJ)": 0.13, "r²SCAN-D4": 0.05, "B2GP-PLYP-D3(BJ)": 0.02, "note": "This is a mixture of spins (⟨S²⟩ is 0.49 in ωB97M-V), so the pure singlet's gap may differ much."}}, "starts_relaxed": {"by the learned potential": 40, "by DFT": 16}, "in_ωB97X-D3(BJ)": {"parts": [{"part": "Ta", "count": 1, "Hirshfeld_charge_e": 0.19, "Hirshfeld_spin": 1.82}, {"part": "O", "count": 1, "distances_Å": {"Ta–O": 1.728}, "Hirshfeld_charge_e": -0.48, "Hirshfeld_spin": -0.02}, {"part": "I", "count": 2, "distances_Å": {"Ta–I": 2.729}, "Hirshfeld_charge_e": -0.36, "Hirshfeld_spin": 0.1}], "angles_degrees": {"I–Ta–I": [126], "I–Ta–O": [117]}, "zero_point_energy_eV": 0.099, "harmonic_wavenumbers_cm⁻¹": "42 71 140 162 220 968", "atoms_Å": "Ta 0.000 0.000 0.000; O 1.187 -0.822 -0.950; I 0.909 1.542 2.059; I -2.616 -0.399 -0.664"}}], "notes_on_the_results": {"doubts": ["CCSD(T) is unsure, since its triples move it by 0.64 eV for e⁻ + TaOI2 → TaI2 + O⁺ + 2 e⁻.", "The spin–orbit shift, which is only rough for a transition metal's ions, is 0.56 eV for e⁻ + TaOI2 → TaOI + I⁺ + 2 e⁻ (and over 0.3 eV for 2 more thresholds).", "The singlet of TaOI2⁻ lies too close to its triplet to be sure of its spin.", "The doublet of TaI2 lies too close to its quartet to be sure of its spin.", "The methods disagree on the spin of TaI2⁻: the quintet is lower in PBE0-D3(BJ) and r²SCAN-D4, by up to 0.16 eV. The relaxed TaI2⁻ is taken as the triplet in every method.", "The singlet of TaOI lies too close to its triplet to be sure of its spin.", "In ωB97M-V, TaOI2⁻ at the neutral's structure is a mixture of spins (⟨S²⟩ is 0.38, against 0.00 for a pure singlet), and no energy is corrected for that."]}, "run_times": ["ωB97X-D3(BJ) relaxations of a neutral species, with its vibrations, and its single points in four functionals and with spin–orbit coupling, and its ions at that structure, its Hartree–Fock orbitals and its dipole in small fields, in PySCF, 2 runs (3 to 4 atoms): 633 to 780 s each on 8 vCPUs (AMD EPYC).", "CCSD(T) in a quadruple-zeta basis, in PySCF, 6 runs (4 atoms): 134 to 1,111 s each on 16 vCPUs (AMD EPYC).", "search over the ions' shapes, conformers and spins, with the learned potential OrbMol-v2, 3 runs (3 to 4 atoms): 23 to 32 s each on 4 vCPUs (AMD EPYC).", "ωB97X-D3(BJ) relaxations of a cation, with its vibrations, and its single points in four functionals and with spin–orbit coupling, in PySCF, 2 runs (3 to 4 atoms): 449 to 500 s each on 8 vCPUs (AMD EPYC, Intel Xeon).", "ωB97X-D3(BJ) relaxations of an anion, with its vibrations, and its single points in four functionals and with spin–orbit coupling, in PySCF, 2 runs (3 to 4 atoms): 1,043 to 1,139 s each on 8 vCPUs (AMD EPYC).", "CCSD(T) in a quadruple-zeta basis, in PySCF, 9 runs (3 atoms): 172 to 587 s each on 8 vCPUs (AMD EPYC).", "ωB97X-D3(BJ) relaxations of a neutral species, with its vibrations, and its single points in four functionals and with spin–orbit coupling, and its ions at that structure, its Hartree–Fock orbitals and its dipole in small fields, in PySCF, 3 runs (1 to 3 atoms): 36 to 987 s each on 4 vCPUs (AMD EPYC).", "CCSD(T) in a quadruple-zeta basis, in PySCF, 6 runs (1 atoms): 5 to 45 s each on 4 vCPUs (AMD EPYC).", "ωB97X-D3(BJ) relaxations of a cation, with its vibrations, and its single points in four functionals and with spin–orbit coupling, in PySCF, 3 runs (1 to 3 atoms): 7 to 316 s each on 4 vCPUs (AMD EPYC).", "ωB97X-D3(BJ) relaxations of an anion, with its vibrations, and its single points in four functionals and with spin–orbit coupling, in PySCF, 3 runs (1 to 3 atoms): 10 to 1,020 s each on 4 vCPUs (AMD EPYC).", "search over shapes, conformers and spins, with the learned potential OrbMol-v2 (3 atoms): 13 s on 4 vCPUs (AMD EPYC).", "a repeat of two charges' ωB97M-V single points, for the orbital between them, in PySCF (4 atoms): 129 s on 8 vCPUs (AMD EPYC)."]}